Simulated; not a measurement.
{"formula": "Cs2S2O6", "space_group": "P6_3mc", "property": "orbital make-up of the electronic states", "method": {"name": "r²SCAN, with Löwdin's projections of the states", "program": "our DFT code", "known_error": "In our tests on 61 crystals, our DFT code and VASP agreed within 0.05 eV on a centre and 1 point on a share nine times in ten, but another choice of orbitals often changes a share by 10 to 60% of itself, and typically moves a centre by 0.1 eV, or by 0.3 for an early metal's d and 0.7 for a metal's p."}, "notes": ["Our DFT code projects the states on free atoms' orbitals, made orthogonal by Löwdin's method, and our own script averages over energy, so counts and shares are approximate.", "A shell's centre is the mean energy of the middle 80% of its filled states, over all its element's atoms, and its marks are the means around their 10% and 90% points. Its count includes its share of the bonds, so a formally empty shell has one too.", "Energies are from the valence-band top, and states are counted down to −12 eV, or −17 for Cs 5p. A shell may have gaps between its marks, so its centre is a mean and needn't be a level. Weight in a distant band can pull a mark far out, and the centre too.", "The shares of the highest filled and the lowest empty state are means over any states that are degenerate with them. Those within 0.3 eV can differ, since a flatter band nearby can outweigh that state.", "The empty d shell of Cs isn't projected on, so the other atoms' shares take in part of that weight.", "These states are calculated without spin–orbit coupling, which would split Cs 5p.", "The remaining notes are on the crystal's structure and ground state.", "The gap in r²SCAN is typically 20 to 30% too narrow, by our tests."], "caution": "Some of these results are doubtful; see the notes after them.", "values": {"filled_shells": {"Cs 5p": {"electrons_per_atom": 6.0, "centre_eV": -5.83, "lower_mark_eV": -6.3, "upper_mark_eV": -4.9}, "S 3p": {"electrons_per_atom": 1.8, "centre_eV": -6.28, "lower_mark_eV": -10.7, "upper_mark_eV": -3.0}, "O 2p": {"electrons_per_atom": 4.9, "centre_eV": -2.64, "lower_mark_eV": -6.3, "upper_mark_eV": -0.4}}, "shares_within_0.3_eV_of_the_valence_band_top_percent": {"O 2p": 80, "S 3p": 5, "the rest": 14}, "shares_within_0.3_eV_of_the_conduction_band_bottom_percent": {"O 2p": 14, "S 3p": 12, "the rest": 74}, "shares_of_the_highest_filled_state_percent": {"O 2p": 77, "S 3p": 7, "the rest": 16}, "shares_of_the_lowest_empty_state_percent": {"O 2p": 7, "S 3p": 6, "the rest": 87}}, "structure": {"cell": {"a": 6.349, "c": 11.672}, "sites": [["Cs", "2a", 0, 0, 0], ["Cs", "2b", "1/3", "2/3", 0.2395], ["S", "2b", "1/3", "2/3", 0.7207], ["S", "2b", "1/3", "2/3", 0.9053], ["O", "6c", 0.2044, 0.7956, 0.6909], ["O", "6c", 0.4619, 0.5381, 0.9376]], "relaxed_in": "r²SCAN", "starting_structure": "a measured one from the Crystallography Open Database"}, "ground_state": {"method": "r²SCAN", "program": "our DFT code", "energy_above_hull_meV_per_atom": 18, "magnetic_order": "none"}, "notes_on_the_results": {"notes": ["What a shell has below the lowest energy that is counted, as in the 2s bands of N, O and F, is left out, so its count can be short. That limit may run through a band here, so the marks and centres of S 3p may depend on it.", "The highest energy at which Cs 5p holds most of the states is −5.62 eV, and the next band begins 0.05 eV above that.", "The rest of the states lies in shells that aren't named, such as most elements' outer s, or in no orbital, as between the atoms. At the conduction-band bottom it is so large that the named shells are a poor description. Most metals' empty p shells aren't projected on, so their neighbours' counts and shares take in part of that weight."]}, "run_times": {"this_property": ["Our DFT code, r²SCAN single point with density of states (20 atoms, 75 k-points, 500-point k-mesh for the density of states): 29 s on 16 vCPUs (AMD EPYC)."]}}